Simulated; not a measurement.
{"formula": "Ba2VSe4", "space_group": "P2_1/m", "property": "electric field gradients and quadrupole couplings", "method": {"name": "r²SCAN+rVV10", "program": "dft", "known_error": "In our tests on 74 crystals, none a known magnet or with a U, 83 quadrupole couplings lay typically 10% from the measured ones, but small ones can be far off, and in four salts with nearly degenerate d orbitals Fe's Mössbauer splittings were mostly 1.6 to 3 times too large."}, "notes": ["The gradients are for atoms at rest. Vzz is the tensor's principal value of largest size. A coupling is the size of eQVzz/h, for the isotope's tabulated quadrupole moment Q (Stone, IAEA, INDC(NDS)-0833, 2021). A site's number counts its element's sites in the structure's order.", "The remaining notes are on the crystal's structure and ground state.", "r²SCAN+rVV10 can choose the wrong magnetic order, or give one to a crystal that really has none."], "caution": "Some of these results are doubtful; see the notes after them.", "values": {"sites": {"Ba1": {"Vzz_1e21_V_per_m2": 3.22, "asymmetry": 0.14, "isotope": "137Ba", "quadrupole_coupling_size_MHz": 18.4, "highest_NQR_line_MHz": 9.21}, "Ba2": {"Vzz_1e21_V_per_m2": -5.67, "asymmetry": 0.42, "isotope": "137Ba", "quadrupole_coupling_size_MHz": 32.4, "highest_NQR_line_MHz": 16.6}, "V": {"Vzz_1e21_V_per_m2": -5.37, "asymmetry": 0.96, "Vzz_axis": "at 60° to its shortest bond (to Se)", "isotope": "51V", "quadrupole_coupling_size_MHz": 6.76, "highest_NQR_line_MHz": 1.31}, "Se1": {"Vzz_1e21_V_per_m2": -5.03, "asymmetry": 0.42}, "Se2": {"Vzz_1e21_V_per_m2": -3.07, "asymmetry": 0.19}, "Se3": {"Vzz_1e21_V_per_m2": 4.77, "asymmetry": 0.87}}}, "structure": {"cell": {"a": 6.949, "b": 6.888, "c": 9.328, "beta": 109.42}, "sites": [["Ba", "2e", 0.1964, 0.25, 0.4156], ["Ba", "2e", 0.2907, 0.25, 0.9617], ["V", "2e", 0.7013, 0.25, 0.7863], ["Se", "2e", 0.862, 0.25, 0.0511], ["Se", "2e", 0.9182, 0.25, 0.6407], ["Se", "4f", 0.477, 0.5083, 0.7203]], "relaxed_in": "r²SCAN+rVV10", "starting_structure": "a calculated one from the Alexandria database"}, "ground_state": {"method": "r²SCAN+rVV10", "program": "dft", "energy_above_hull_meV_per_atom": 3, "magnetic_order": "ferromagnetic", "kind_of_order_is_decided_in_this_method": false}, "notes_on_the_results": {"notes": ["By Löwdin's projections, V's d orbitals hold 3.71 electrons, and dxy + dx²−y² − (dxz + dyz)/2 − dz² is −0.36, with z along the axis of Vzz. These counts move charge from anions to cations, so they compare only between sites with like neighbours, and to about 0.03 electron. A positive imbalance makes Vzz more positive, but uneven p orbitals, which aren't counted, often outweigh it.", "The gradients are those of the magnetic state, whose order, uneven filling of the orbitals or slight distortion can give a site a gradient or an asymmetry that the structure's symmetry forbids. Where it makes a site's atoms differ, the largest is given. Vzz runs from +4.24 to +4.77 at Se3. An NQR line leaves out the hyperfine field of that order, which would split it.", "Where the asymmetry is near 1, Vzz's sign and axis say little.", "The remaining notes are on the crystal's structure and ground state.", "The magnetic order is undecided, since an order that lay near or below parallel spins in rougher runs has no final run on this structure.", "A distortion to a lower symmetry shifts atoms by up to 0.01 Å, which is averaged out in the structure that is given.", "Calculated moments can open a gap as narrow as this crystal's in one that is really a metal, as r²SCAN's do in TaSe₂, though a real gap may also be wider."]}, "run_times": {"this_property": ["r²SCAN+rVV10 single point with electric field gradients, with its SCF unconverged, 4 runs (28 atoms, spin-polarised): from 15 min (72 k-points) to 52 min (140 k-points) on 16 vCPUs (AMD EPYC), summing to 2.1 h.", "r²SCAN+rVV10 single point with electric field gradients, 2 runs (28 atoms, spin-polarised): 18 min (72 k-points) and 35 min (140 k-points) on 32 vCPUs.", "r²SCAN+rVV10 single point, with its SCF unconverged (28 atoms, 60 k-points, spin-polarised): 12 min on 16 vCPUs (AMD EPYC).", "r²SCAN+rVV10 single point (28 atoms, 60 k-points, spin-polarised): 12 min on 32 vCPUs (AMD EPYC).", "Together these used 72 vCPU-hours."]}}